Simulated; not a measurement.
{"formula": "MgZn2", "space_group": "P6_3/mmc", "property": "phonon-limited electrical resistivity", "method": {"name": "Harmonic phonons and their coupling to the electrons by linear response in r²SCAN, without spin–orbit coupling, and then the Boltzmann equation, whose result our own script scales to the converged plasma energy", "program": "dft", "known_error": "In our tests it gave 0.35 to 1.6 times the measured resistivities of 37 compounds, and typically 0.85 times."}, "notes": ["The mesh of phonons stands for a supercell 15 Å wide. The electrons' smearing of 0.4 eV, with which the phonons were calculated, can hide a weak charge-density wave. For the sums over the Fermi surface, the phonons and their coupling were interpolated onto a much denser mesh.", "The resistivity that is given without an axis is the inverse of the conductivity's mean over directions, the mean free path is a mean too, and the plasma energy a root mean square.", "In our tests on 20 superconductors, λ in r²SCAN was typically 1.5 times the value inferred from experiment."], "caution": "Some of these results are doubtful; see the notes after them.", "values": {"resistivity_300K_microohm_cm": 12, "resistivity_by_axis_300K_microohm_cm": {"a": 12, "c": 12}, "resistivity_rise_300K_percent_per_K": 0.36, "resistivity_77K_microohm_cm": 2.0, "resistivity_of_8nm_wire_along_best_of_three_axes_300K_microohm_cm": 27, "current_weighted_mean_free_path_300K_nm": 15, "drude_lifetime_300K_fs": 14, "electronic_thermal_conductivity_by_wiedemann_franz_300K_W_per_m_K": 60, "plasma_energy_eV": 5.3, "plasma_energy_by_axis_eV": {"a": 5.3, "c": 5.3}, "root_mean_square_fermi_speed_1e6_m_per_s": 0.86, "states_of_both_spins_at_fermi_level_per_eV_per_atom": 0.23, "electron_phonon_coupling_lambda": 0.31, "transport_electron_phonon_coupling": 0.3, "phonon_energy_below_which_half_of_the_transport_coupling_lies_meV": 16, "phonon_energy_below_which_half_of_the_resistivity_at_77K_lies_meV": 13}, "measured": ["Measured: resistivity 18.975 μΩ cm (polycrystal, 313 K, electrical conductivity, deformed sample).", "Measured: resistivity 15.9 μΩ cm.", "Measured: resistivity 26.6 μΩ cm (298 K)."], "structure": {"cell": {"a": 5.131, "c": 8.426}, "sites": [["Mg", "4f", "1/3", "2/3", 0.0625], ["Zn", "2a", 0, 0, 0], ["Zn", "6h", 0.8307, 0.6614, 0.25]], "relaxed_in": "r²SCAN", "starting_structure": "a calculated one from the Materials Project"}, "ground_state": {"method": "r²SCAN", "program": "dft", "energy_above_hull_meV_per_atom": 0, "magnetic_order": "none"}, "notes_on_the_results": {"notes": ["In μΩ cm, the resistivity is 1207 times the transport coupling, λ_tr, over the square of the plasma energy in eV, times 0.96 for how fully 300 K excites the phonons, and times 0.98 for the rest: the current favours the states that scatter least, and the bands change within kT of the Fermi level. The rise with temperature and the value at 77 K are by Ziman's formula, which at 77 K lay 10 to 80% above the full Boltzmann equation in our tests.", "The wire is a square one along a, the best of three directions at right angles, whose walls scatter every electron diffusely. Wires in other directions may differ: in our two tests on cubic metals, they gave up to 7% more in NiAl, and about twice as much in ReO₃.", "The mean free path isn't scaled to the converged plasma energy, and its convergence with the mesh for the Fermi surface wasn't checked. With an eighth of the points on the mesh for the Fermi surface, the resistivity comes out within 1%, and the wire's differs by under 1%. The full mesh's density of states is within 3% of the converged one. The phonons' own mesh wasn't refined. At q = (0.5, 0, 0) and q = (0.5, 0, 0.5) in the reciprocal axes of the cell that is given, where a distortion would double the primitive cell, the phonons are merely interpolated, so an instability there could be missed."]}, "run_times": {"this_property": ["r²SCAN single point, 2 runs (12 atoms): 6 s (75 k-points) and 21 s (600 k-points) on 4 vCPUs (Intel Xeon).", "r²SCAN relaxation, 2 runs (12 atoms, 5 steps): 9 s (320 k-points) and 10 s (600 k-points) on 16 vCPUs (Intel Xeon).", "r²SCAN DFPT electron–phonon coupling with its ground state, Boltzmann resistivity and Eliashberg equations (12 atoms, 144 k-points, 18-point q-mesh, 3,888-point fine k- and q-mesh): 17 min on 60 vCPUs (Intel Xeon).", "Together these used 17 vCPU-hours."]}}